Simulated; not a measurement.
{"formula": "CsGeCl3", "space_group": "R3m", "property": "an insulator's band gap by Slater's half-occupation idea, a semilocal stand-in for GW", "method": {"name": "the DFT-1/2 method, starting from the crystal as relaxed in r²SCAN+rVV10", "program": "VASP 6.6.1; Quantum ESPRESSO 7.5 for the free atoms' tabulated potentials", "run_in": "PBEsol-1/2", "in_general": "Ferreira, Marques and Teles's method (2008) adds to PBEsol the change in an atom's potential on losing half an electron, cut off to give the widest gap. It is self-consistent, without spin–orbit coupling. Quantum ESPRESSO's atomic code gives that change in the potential, and VASP the levels. Our own scripts trim the change, add it to the PAW data, choose the shells and radii, and find the band edges.", "caveats": ["Its base functional and its rule for d shells were kept here partly because the alternatives overshot measured gaps further, and this crystal may have been among those compared."]}, "values": {"band_gap_in_PBEsol-1/2_in_eV": 2.84, "excess_of_the_least_direct_gap_over_the_band_gap_in_PBEsol-1/2_in_eV": 0}, "structure": {"cell": {"a": 7.573, "c": 9.294}, "sites": [["Cs", "3a", 0, 0, 0], ["Ge", "3a", 0, 0, 0.4859], ["Cl", "9b", 0.1534, 0.8466, 0.3485]], "relaxed_in": "r²SCAN+rVV10", "starting_structure": "a calculated one from the Materials Project"}, "notes_on_the_results": {"notes": ["Band gap in PBEsol-1/2, by VASP, on the structure that r²SCAN+rVV10 gave: 2.84 eV, direct, at the zone-boundary point k = (0, 0, 1.5). Here k is in the reciprocal axes of the conventional cell.", "In plain PBEsol, the valence top's projection on the atoms' orbitals is 50% Cl p, 33% Ge s and 17% Ge p. Half an electron was taken from each of Cl 3p and Ge 4s.", "The radii were scanned on a coarser k-mesh, where plain PBEsol gives a gap of 1.64 eV. Each shell was scanned with the other kept shells corrected. With Cl 3p's potential cut off at 1.31, 1.54 and 1.80 Å, the gap is 2.72, 2.84 and 2.71 eV, against 1.88 without it, so 1.53 Å was taken, at the peak of a curve through those. With Ge 4s's potential cut off at 0.94, 1.10 and 1.29 Å, the gap is 2.80, 2.84 and 2.79 eV, against 2.54 without it, so 1.09 Å was taken, at the peak of a curve through those.", "With the correction, the projection is 54% Cl p and 39% Ge s at the valence top, and 64% Ge p and 10% Cl d at the conduction bottom.", "Band gap in r²SCAN+rVV10 itself, by our DFT code in the ground state: 1.99 eV, direct, at the zone-boundary point k = (0, 0, 1.5)."]}, "run_times": {"this_calculation": ["VASP, PBEsol-1/2 ground state and band-edge search, with the coarser runs that choose the correction (5 atoms, 54 k-points): 3.2 min on 16 vCPUs (AMD EPYC)."]}}